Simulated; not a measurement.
{"formula": "Ni12ZnGa3", "space_group": "P4/mmm", "property": "Bader charges", "method": {"name": "r²SCAN, with Bader's analysis of the density", "program": "our DFT code", "known_error": "In our tests on over 100 crystals, our DFT code's and VASP's mean charges of an element differed by 0.01 e in the median, and by about 0.3 e at most, in perchlorates, where our DFT code's match a calculation with all the electrons."}, "notes": ["A Bader charge is not an oxidation state: in a salt it's usually smaller, and in an alloy it also counts how the atoms share the space.", "Our own script averages the atoms' charges, and gives any maximum of the density on a bond between two like atoms of a non-metal or metalloid to those atoms.", "Electrons between the atoms, as in an electride, count as an atom's unless the density has a maximum there.", "The remaining notes are on the crystal's structure and ground state.", "r²SCAN can give a metal moments that are too large, or that the real one lacks, and can choose the wrong order."], "values": {"mean_charges_e": {"Ni": -0.14, "Zn": 0.32, "Ga": 0.46}, "mean_basin_volumes_Å3": {"Ni": 11.2, "Zn": 10.4, "Ga": 10.9}}, "structure": {"cell": {"a": 3.54, "c": 14.132}, "sites": [["Ni", "1a", 0, 0, 0], ["Ni", "1b", 0, 0, 0.5], ["Ni", "2g", 0, 0, 0.2501], ["Ni", "4i", 0, 0.5, 0.1249], ["Ni", "4i", 0, 0.5, 0.3747], ["Zn", "1c", 0.5, 0.5, 0], ["Ga", "1d", 0.5, 0.5, 0.5], ["Ga", "2h", 0.5, 0.5, 0.2491]], "relaxed_in": "r²SCAN", "starting_structure": "a calculated one from the Alexandria database"}, "ground_state": {"method": "r²SCAN", "program": "our DFT code", "energy_above_hull_meV_per_atom": 6, "magnetic_order": "ferromagnetic"}, "run_times": {"this_property": ["Our DFT code, r²SCAN single point with Bader charges (16 atoms, 1,176 k-points, spin-polarised): 93 s on 16 vCPUs (AMD EPYC)."]}}